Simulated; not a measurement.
{"formula": "Sr2Ag3RuO6", "space_group": "C2/m", "property": "effective masses", "method": {"name": "r²SCAN without spin–orbit coupling or phonons, as the bare bands' conductivity masses, averaged over each edge's carriers at 300 K", "program": "The DFT code and BoltzTraP2 26.3.1", "known_error": "We have no test on magnets, whose masses depend strongly on the functional."}, "notes": ["A carrier's mass is the harmonic mean over directions.", "The distance to the next band is the least at one k-point, among the states within 0.1 eV of the edge.", "The moments are held in their order, which a real crystal may have lost at 300 K. Another order, even of nearly the same energy, can halve or double a heavy mass.", "The remaining notes are on the crystal's structure and ground state.", "r²SCAN can choose the wrong magnetic order, or give one to a crystal that really has none."], "caution": "Some of these results are doubtful; see the notes after them.", "values": {"electron_mass_mₑ": 2.5, "electron_masses_by_direction_mₑ": {"at 2° from a": 2.0, "along b": 2.2, "at 2° from the normal to the ab plane": 4.6}, "electron_density_of_states_mass_mₑ": 2.0, "effective_density_of_conduction_states_at_300_K_per_cm3": 6.9e+19, "distance_to_the_next_conduction_band_of_its_spin_eV": 0.5, "hole_mass_mₑ": 2.4, "hole_masses_by_direction_mₑ": {"along b": 1.9, "at 6° from the normal to the bc plane": 2.0, "at 6° from c": 4.4}, "hole_density_of_states_mass_mₑ": 2.5, "effective_density_of_valence_states_at_300_K_per_cm3": 9.7e+19, "distance_to_the_next_valence_band_of_its_spin_eV": 0.01}, "structure": {"cell": {"a": 6.035, "b": 10.613, "c": 6.568, "beta": 108.94}, "sites": [["Ag", "2a", 0, 0, 0], ["Ag", "4g", 0, 0.3655, 0], ["Sr", "4h", 0, 0.1672, 0.5], ["Ru", "2d", 0, 0.5, 0.5], ["O", "4i", 0.1653, 0, 0.3272], ["O", "8j", 0.0733, 0.3646, 0.3275]], "relaxed_in": "r²SCAN", "starting_structure": "a calculated one from the Alexandria database"}, "ground_state": {"method": "r²SCAN", "program": "dft", "energy_above_hull_meV_per_atom": 38, "magnetic_order": "antiferromagnetic"}, "notes_on_the_results": {"notes": ["The gap of these bands, 0.85 eV, is well under HSE06's, 1.96, so their edges may be other states than the real ones, or have other shapes.", "The magnetic cell is twice as large as the crystal's primitive cell. That folds the bands, so the next band can be the same one, brought from another wavevector.", "The remaining notes are on the crystal's structure and ground state.", "Without a U, the gap in r²SCAN of a compound with moments on an open d shell can be several times too narrow.", "The ground state leaves out spin–orbit coupling, which is strong on Ru, and can change or remove the moments, and with them the order and any gap."]}, "run_times": {"this_property": ["r²SCAN single point with band energies, 5 runs (24 atoms, 96 k-points, spin-polarised): from 29 s (bands at 10 k-points) to 94 s (bands at 320 k-points) on 16 vCPUs (AMD EPYC), summing to 5.7 min.", "BoltzTraP2, band interpolation and Boltzmann transport (24 atoms, 16 bands, 195 irreducible k-points): 6 s on 4 vCPUs (AMD EPYC).", "Together these used 92 vCPU-minutes."]}}